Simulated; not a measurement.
{"formula": "MnCo2Zn2", "space_group": "R-3m", "property": "Bader charges", "method": {"name": "r²SCAN, with Bader's analysis of the density", "program": "our DFT code", "known_error": "In our tests on over 100 crystals, our DFT code's and VASP's mean charges of an element differed by 0.01 e in the median, and by about 0.3 e at most, in perchlorates, where our DFT code's match a calculation with all the electrons."}, "notes": ["A Bader charge is not an oxidation state: in a salt it's usually smaller, and in an alloy it also counts how the atoms share the space.", "Our own script averages the atoms' charges, and gives any maximum of the density on a bond between two like atoms of a non-metal or metalloid to those atoms.", "Electrons between the atoms, as in an electride, count as an atom's unless the density has a maximum there.", "The remaining notes are on the crystal's structure and ground state.", "r²SCAN puts the magnetic metals Cr, Fe and Co too low in energy beside many of their compounds, so one that has been made can seem unstable, most of all where that element is among its competing phases.", "r²SCAN can give a metal moments that are too large, or that the real one lacks, and can choose the wrong order."], "values": {"mean_charges_e": {"Mn": 0.49, "Co": -0.26, "Zn": 0.02}, "mean_basin_volumes_Å3": {"Mn": 11.4, "Co": 12.7, "Zn": 12.2}}, "structure": {"cell": {"a": 4.097, "c": 12.625}, "sites": [["Mn", "3a", 0, 0, 0], ["Co", "6c", 0, 0, 0.4041], ["Zn", "6c", 0, 0, 0.208]], "relaxed_in": "r²SCAN", "starting_structure": "a calculated one from the Alexandria database"}, "ground_state": {"method": "r²SCAN", "program": "our DFT code", "energy_above_hull_meV_per_atom": 52, "magnetic_order": "ferromagnetic"}, "run_times": {"this_property": ["Our DFT code, r²SCAN single point with Bader charges (5 atoms, 1,600 k-points, spin-polarised): 31 s on 4 vCPUs (AMD EPYC)."]}}